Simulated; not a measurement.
{"film": "amorphous SiOₓ with x = 1.75", "gas": "H₂O", "bond": "Si–O", "reaction": "Si–O + H₂O → Si–OH + H–O", "method": "Plane-wave PAW DFT in VASP 6.6.1, at Γ, in fixed periodic cells with one molecule and no spin. The learned potential PET-MAD, with D3(BJ), proposed paths from each bond's roomiest sides, chose the bonds that DFT repeats, and chose the optimiser's steps. r²SCAN+rVV10 converged every minimum and saddle on its own forces at 400 eV, and relaxed down both sides of each saddle. Vibrations, and the energies that an outcome or a doubt quotes, are also at those settings. The other energies are single points at those structures, at 600 eV and with harder PAW datasets for most non-metals, in r²SCAN+rVV10, r²SCAN, rev-vdW-DF2 and PBE0-D3(BJ), of which the last three may prefer other structures. The top and the products were also tried as a triplet and with opposed spins, in r²SCAN+rVV10.", "cells": "The film is modelled by 5 periodic cells, with no surface, which were chosen from 12 for a low energy and a wide gap. Each was built from chosen groups, with no dangling bond, by Wooten, Winer and Weaire's bond switching on our own rough springs, at a chosen 2.2 g/cm³, so its chemistry is assumed, and a deposited film has more defects. The learned potential PET-MAD-S 1.6 then relaxed each, with or without a brief anneal, and kept whichever of 30 or more local disturbances lowered it, and r²SCAN+rVV10 relaxed it to zero stress. This record uses 3 of them, with their atoms relaxed again in VASP.", "atoms_in_a_cell": {"Si": 40, "O": 70}, "check_against_measurements": "These reactions missed our check against the literature, which is thin, and covers only H₂O and H₂ at Si–O, Ge–O, Si–Si and Si–N. With zero-point energies, r²SCAN+rVV10's lowest energies of reaction were 0.5 to 1.6 eV under four measured enthalpies, in silica, a sodium silicate and amorphous silicon, with one sign right. That mean error of 1.1 eV, or 530% of their size, misses both our first mark of 35% and the looser 0.3 eV that replaced it. Looking afterwards, we found each measured value between our lowest and typical ones, so these quickly made cells' most strained bonds are probably weaker than those that such measurements see. Only two of three measured orders were right, as H₂ came out harder to free from silicon than from its nitride. Two barriers met their mark of 25% on average, which says little: H₂'s release from silicon was 36% too high, and SiO₂'s typical barrier for H₂O matched a value that a model only extrapolates from the growth of cracks.", "known_errors": "In 14 such reactions of small molecules, all four functionals put the top too low against CCSD(T), by 0.16 to 0.23 eV on average (12 to 18%). So their agreement doesn't bound the error, and a rate may be 10³ to 10⁴ times too high at 25 °C, though tunnelling would raise the true one. Their energies of reaction were 0.03 to 0.05 eV off (4 to 8%). At 26 bonds in films, none of them a sulphide or selenide, our second DFT code agreed in r²SCAN+rVV10 to about 0.01 eV (1 to 2%). So did a 2×2×2 mesh, but for In₂O₃ and silicon's Si–Si, where it was 0.05 to 0.08 eV higher (3 to 13%). The search can miss the molecule's lowest pose near a bond, which leaves a barrier too low. The rest is by the learned potential. In a cell twice as wide, tops moved by 0.05 eV on average (3%) and products by 0.08 eV (13%), mostly down. The choice of random bonds leaves a typical value unsure by about 0.2 eV (11% of a top, and 27% of an energy of reaction), and a lowest value depends on these cells' few most strained bonds. In eight cases of silicon's compounds with no metal, a search with twice the effort moved no lowest or median top or energy of reaction by over 0.07 eV (7% of their mean size).", "definitions": "The molecule H–Y splits across one of the film's bonds M–X, to give M–Y and X–H. Here M is Si, X is O, and Y is the molecule's O. Energies over the free gas include the strain of making room in a cell of fixed volume, which a surface would spare, and which can outweigh the bonds' own energies in a dense film or for a large molecule. The molecule reacts alone, inside the film. A second molecule, a surface, a charge or a radical can lower the barrier greatly. Other reactions, as where H goes to an atom that isn't bonded to M, weren't searched, and may be easier or end lower. These products too may lie lower once they have moved further apart. The top is the path's highest saddle, and the barrier counts from the lowest minimum found before it, which is usually the intact molecule near the bond or bound to M. Its way through the film to that minimum isn't included, and may be the slower step. The potential also proposed other forms of the molecule and of the products near the path's two ends, and the ways between those and the path weren't followed. The energy of reaction is that of the products' lowest form found. Where the film relaxed lower once the gas was taken away, energies count from that. Rates are for one bond, by harmonic transition-state theory, with no tunnelling or back reaction. Only the molecule, M, X and X's own H vibrate, none more softly than 60 cm⁻¹. A prefactor goes with the barrier as given, and so holds the zero-point term. The rate at 1 bar is the rate once there times the chance that a molecule is there, in equilibrium with an ideal gas, and free energies have each gas at 1 bar. The film needn't last at these temperatures.", "search": "The cells have 420 such bonds. The potential searched 24 at random, and 24 more whose tops or products were their cell's lowest in a quicker look at the rest. At the random ones it found a saddle at 24. Those counts aren't DFT's.", "summary_eV": {"the lowest top over the free gas": {"r²SCAN+rVV10": 0.31, "r²SCAN": 0.48, "rev-vdW-DF2": 0.34, "PBE0-D3(BJ)": 0.4}, "the barrier at the bond with the lowest top": {"r²SCAN+rVV10": 0.84, "r²SCAN": 0.82, "rev-vdW-DF2": 0.79, "PBE0-D3(BJ)": 0.84}, "the lowest energy of reaction": {"r²SCAN+rVV10": -0.71, "r²SCAN": -0.52, "rev-vdW-DF2": -0.49, "PBE0-D3(BJ)": -0.62}, "a typical top over the free gas": {"r²SCAN+rVV10": 1.28, "r²SCAN": 1.49, "rev-vdW-DF2": 1.33, "PBE0-D3(BJ)": 1.4, "note": "It's over 3 bonds. A doubt at one of them: The path's stretches weren't all joined by saddles' own descents, so it may have a further hump. The path's own end is only 0.15 eV under its top, so the way on to the products' lowest form may pass higher."}, "a typical barrier": {"r²SCAN+rVV10": 1.8, "r²SCAN": 1.82, "rev-vdW-DF2": 1.76, "PBE0-D3(BJ)": 1.82, "note": "It's over 3 bonds. A doubt at one of them: The path's stretches weren't all joined by saddles' own descents, so it may have a further hump. The path's own end is only 0.15 eV under its top, so the way on to the products' lowest form may pass higher."}, "a typical energy of reaction": {"r²SCAN+rVV10": 0.58, "r²SCAN": 0.79, "rev-vdW-DF2": 0.71, "PBE0-D3(BJ)": 0.68, "note": "It's over 3 bonds."}}, "methods_agree_on": {"the sign of the lowest energy of reaction": true, "the sign of a typical energy of reaction": true, "the order of the bonds' tops": true, "the order of their energies of reaction": true}, "bonds": [{"cell": 1, "atoms_M_and_X": [14, 93], "chosen_for": "being typical", "outcome": "The path has 2 saddles. The barrier counts from another minimum of the molecule's, which lies 0.04 eV under the path's start. The products' lowest form is 0.10 eV under the path's own end.", "over_the_free_gas_and_the_bare_film_eV": {"before the top": {"r²SCAN+rVV10": -0.49, "r²SCAN": -0.31, "rev-vdW-DF2": -0.4, "PBE0-D3(BJ)": -0.42}, "top": {"r²SCAN+rVV10": 1.15, "r²SCAN": 1.36, "rev-vdW-DF2": 1.24, "PBE0-D3(BJ)": 1.26}, "products": {"r²SCAN+rVV10": 0.57, "r²SCAN": 0.77, "rev-vdW-DF2": 0.74, "PBE0-D3(BJ)": 0.66}}, "barrier_eV": {"r²SCAN+rVV10": 1.64, "r²SCAN": 1.66, "rev-vdW-DF2": 1.64, "PBE0-D3(BJ)": 1.68}, "r²SCAN+rVV10": {"zero-point_energies_to_add_eV": {"before the top": 0.06, "top": 0.0, "products": 0.11}, "top's_imaginary_wavenumber_with_the_rest_of_the_film_held_per_cm": 696, "each_step's_start,_saddle_and_end_over_the_path's_start,_at_the_search's_settings,_eV": [[0.0, 1.56, 1.27], [1.28, 1.29, 1.12]], "bare_film": {"M's_neighbours_Å": "O 1.60, O 1.61, O 1.62, O 1.62", "X's_neighbours_Å": "Si 1.62, Si 1.63", "angles_at_X_from_M_degrees": [125], "distances_Å": {"M–X": 1.62}, "Bader_charges": {"M": 3.26, "X": -1.63}, "gap_at_Γ_eV": {"r²SCAN+rVV10": 5.02, "PBE0-D3(BJ)": 6.75}}, "before the top": {"distances_Å": {"M–X": 1.62, "M–Y": 3.87, "Y–H": 0.97, "X–H": 3.58}, "Bader_charges": {"M": 3.26, "X": -1.63, "Y": -1.23, "H": 0.63}, "Y's_neighbours_Å": "H 0.97, H 0.97", "gap_at_Γ_eV": {"r²SCAN+rVV10": 5.01, "PBE0-D3(BJ)": 6.73}}, "top": {"distances_Å": {"M–X": 1.84, "M–Y": 1.81, "Y–H": 1.29, "X–H": 1.14}, "Bader_charges": {"M": 3.27, "X": -1.54, "Y": -1.38, "H": 0.65}, "gap_at_Γ_eV": {"r²SCAN+rVV10": 4.98, "PBE0-D3(BJ)": 6.71}}, "products": {"distances_Å": {"M–X": 3.13, "M–Y": 1.61, "Y–H": 2.81, "X–H": 0.97}, "Bader_charges": {"M": 3.25, "X": -1.48, "Y": -1.49, "H": 0.68}, "Y's_neighbours_Å": "H 0.98, Si 1.61", "gap_at_Γ_eV": {"r²SCAN+rVV10": 4.93, "PBE0-D3(BJ)": 6.66}}, "atoms_about_M_at_the_top_Å": "Si(M) 0.00 0.00 0.00; O 0.60 -1.45 0.45; O 0.92 0.56 -1.24; O -1.39 -0.64 -0.66; O(Y) 0.85 0.88 1.34; O(X) -1.06 1.43 0.47; H(H) -0.17 1.65 1.14; H 1.78 1.10 1.22; Si 0.60 1.60 -2.44; Si -1.42 2.63 -0.60; O -0.88 2.21 -2.07; O -0.61 -0.39 3.39; O -2.90 -0.22 2.18; O -0.51 3.81 -0.01; O -3.01 2.90 -0.60; O 1.97 0.18 3.76; Si 0.46 0.44 4.28", "rates": {"25 °C": {"log10_prefactor_per_s": 12.7, "log10_rate_once_there_per_s": -15.0, "log10_rate_at_1_bar_per_s": -15.1, "its_range_over_the_methods": [-17.7, -15.1], "free_energy_of_reaction_eV": 1.12}, "400 °C": {"log10_prefactor_per_s": 11.7, "log10_rate_once_there_per_s": -0.5, "log10_rate_at_1_bar_per_s": -3.6, "its_range_over_the_methods": [-5.2, -3.6], "free_energy_of_reaction_eV": 1.74}, "900 °C": {"log10_prefactor_per_s": 11.4, "log10_rate_once_there_per_s": 4.4, "log10_rate_at_1_bar_per_s": 0.2, "its_range_over_the_methods": [-0.7, 0.2], "free_energy_of_reaction_eV": 2.53}}}}, {"cell": 2, "atoms_M_and_X": [18, 102], "chosen_for": "a low top and low products", "outcome": "The path has one saddle.", "over_the_free_gas_and_the_bare_film_eV": {"before the top": {"r²SCAN+rVV10": -0.43, "r²SCAN": -0.25, "rev-vdW-DF2": -0.33, "PBE0-D3(BJ)": -0.35}, "top": {"r²SCAN+rVV10": 0.4, "r²SCAN": 0.6, "rev-vdW-DF2": 0.54, "PBE0-D3(BJ)": 0.5}, "products": {"r²SCAN+rVV10": -0.71, "r²SCAN": -0.52, "rev-vdW-DF2": -0.49, "PBE0-D3(BJ)": -0.62}}, "barrier_eV": {"r²SCAN+rVV10": 0.83, "r²SCAN": 0.85, "rev-vdW-DF2": 0.87, "PBE0-D3(BJ)": 0.86}, "r²SCAN+rVV10": {"zero-point_energies_to_add_eV": {"before the top": 0.07, "top": 0.01, "products": 0.1}, "top's_imaginary_wavenumber_with_the_rest_of_the_film_held_per_cm": 454, "bare_film": {"M's_neighbours_Å": "O 1.62, O 1.62, O 1.64, Si 2.30", "X's_neighbours_Å": "Si 1.63, Si 1.64", "angles_at_X_from_M_degrees": [139], "distances_Å": {"M–X": 1.64}, "Bader_charges": {"M": 2.63, "X": -1.63}, "gap_at_Γ_eV": {"r²SCAN+rVV10": 4.66, "PBE0-D3(BJ)": 6.37}}, "before the top": {"distances_Å": {"M–X": 1.64, "M–Y": 3.26, "Y–H": 0.97, "X–H": 3.02}, "Bader_charges": {"M": 2.7, "X": -1.63, "Y": -1.24, "H": 0.62}, "Y's_neighbours_Å": "H 0.97, H 0.97", "gap_at_Γ_eV": {"r²SCAN+rVV10": 4.65, "PBE0-D3(BJ)": 6.37}}, "top": {"distances_Å": {"M–X": 2.03, "M–Y": 1.76, "Y–H": 1.08, "X–H": 1.37}, "Bader_charges": {"M": 2.56, "X": -1.56, "Y": -1.43, "H": 0.67}, "gap_at_Γ_eV": {"r²SCAN+rVV10": 4.62, "PBE0-D3(BJ)": 6.33}}, "products": {"distances_Å": {"M–X": 3.29, "M–Y": 1.64, "Y–H": 1.79, "X–H": 0.97}, "Bader_charges": {"M": 2.58, "X": -1.48, "Y": -1.49, "H": 0.67}, "Y's_neighbours_Å": "H 0.97, Si 1.64", "gap_at_Γ_eV": {"r²SCAN+rVV10": 4.72, "PBE0-D3(BJ)": 6.43}}, "atoms_about_M_at_the_top_Å": "Si(M) 0.00 0.00 0.00; O -1.55 -0.36 0.32; O -0.11 0.90 -1.41; O(Y) 0.86 -1.33 -0.78; O(X) 0.46 -1.42 1.37; H(H) 0.83 -1.89 0.14; Si 0.76 1.81 1.23; H 0.82 -1.73 -1.67; Si -2.51 -0.20 1.61; Si 1.28 -2.01 2.60; O 1.21 -0.08 -3.37; O 1.28 -0.95 3.82; O 2.82 -2.23 2.14; O 1.76 -2.64 -2.93; O 0.69 -3.42 3.12", "rates": {"25 °C": {"log10_prefactor_per_s": 12.7, "log10_rate_once_there_per_s": -1.4, "log10_rate_at_1_bar_per_s": -1.9, "its_range_over_the_methods": [-5.0, -1.9], "free_energy_of_reaction_eV": -0.17}, "400 °C": {"log10_prefactor_per_s": 11.8, "log10_rate_once_there_per_s": 5.5, "log10_rate_at_1_bar_per_s": 2.0, "its_range_over_the_methods": [0.5, 2.0], "free_energy_of_reaction_eV": 0.43}, "900 °C": {"log10_prefactor_per_s": 11.5, "log10_rate_once_there_per_s": 7.9, "log10_rate_at_1_bar_per_s": 3.4, "its_range_over_the_methods": [2.6, 3.4], "free_energy_of_reaction_eV": 1.19}}}}, {"cell": 2, "atoms_M_and_X": [25, 81], "chosen_for": "being typical", "outcome": "The path has 2 saddles. The barrier counts from another minimum of the molecule's, which lies 0.06 eV under the path's start. With the rest of the film held, the reacting atoms have no unstable vibration at the top, so their softest stands in for it, and any rate is rougher. The products' lowest form is 0.69 eV under the path's own end.", "over_the_free_gas_and_the_bare_film_eV": {"before the top": {"r²SCAN+rVV10": -0.63, "r²SCAN": -0.42, "rev-vdW-DF2": -0.53, "PBE0-D3(BJ)": -0.52}, "top": {"r²SCAN+rVV10": 1.46, "r²SCAN": 1.67, "rev-vdW-DF2": 1.51, "PBE0-D3(BJ)": 1.55}, "products": {"r²SCAN+rVV10": 0.64, "r²SCAN": 0.87, "rev-vdW-DF2": 0.75, "PBE0-D3(BJ)": 0.73}}, "barrier_eV": {"r²SCAN+rVV10": 2.08, "r²SCAN": 2.09, "rev-vdW-DF2": 2.05, "PBE0-D3(BJ)": 2.07}, "r²SCAN+rVV10": {"zero-point_energies_to_add_eV": {"before the top": 0.08, "top": 0.09, "products": 0.14}, "each_step's_start,_saddle_and_end_over_the_path's_start,_at_the_search's_settings,_eV": [[0.0, 1.75, 1.73], [1.81, 2.01, 1.86]], "bare_film": {"M's_neighbours_Å": "O 1.61, O 1.61, O 1.63, O 1.63", "X's_neighbours_Å": "Si 1.62, Si 1.63", "angles_at_X_from_M_degrees": [139], "distances_Å": {"M–X": 1.63}, "Bader_charges": {"M": 3.26, "X": -1.64}, "gap_at_Γ_eV": {"r²SCAN+rVV10": 4.66, "PBE0-D3(BJ)": 6.37}}, "before the top": {"distances_Å": {"M–X": 1.62, "M–Y": 3.23, "Y–H": 0.97, "X–H": 3.8}, "Bader_charges": {"M": 3.26, "X": -1.63, "Y": -1.24, "H": 0.62}, "Y's_neighbours_Å": "H 0.97, H 0.97", "gap_at_Γ_eV": {"r²SCAN+rVV10": 4.66, "PBE0-D3(BJ)": 6.37}}, "top": {"distances_Å": {"M–X": 2.35, "M–Y": 1.68, "Y–H": 1.64, "X–H": 0.99}, "Bader_charges": {"M": 3.23, "X": -1.5, "Y": -1.45, "H": 0.68}, "gap_at_Γ_eV": {"r²SCAN+rVV10": 4.83, "PBE0-D3(BJ)": 6.55}}, "products": {"distances_Å": {"M–X": 2.67, "M–Y": 1.67, "Y–H": 3.21, "X–H": 0.97}, "Bader_charges": {"M": 3.26, "X": -1.43, "Y": -1.52, "H": 0.64}, "Y's_neighbours_Å": "H 0.99, Si 1.67, Si 1.98", "other_bonds_changed": {"made": {"Si–O(Y)": 1}}, "gap_at_Γ_eV": {"r²SCAN+rVV10": 4.79, "PBE0-D3(BJ)": 6.5}}, "atoms_about_M_at_the_top_Å": "Si(M) 0.00 0.00 0.00; O 0.18 -0.21 1.61; O 1.05 -0.39 -1.20; O 0.26 1.63 -0.12; O(Y) -1.09 -1.26 -0.26; H -1.04 -1.73 -1.10; H(H) -2.30 -0.22 0.11; O(X) -2.21 0.76 0.20; Si 1.70 2.34 -0.35; Si -0.86 0.14 2.82; Si -3.07 1.46 -1.01; O 0.00 -2.35 -2.73; O -2.25 -1.22 -3.02; Si -3.16 -0.40 2.58; O -3.96 0.29 -1.75; O -4.10 -0.84 1.30; O -4.02 2.54 -0.27", "rates": {"25 °C": {"log10_prefactor_per_s": 11.5, "log10_rate_once_there_per_s": -23.7, "log10_rate_at_1_bar_per_s": -23.7, "its_range_over_the_methods": [-24.8, -23.1], "free_energy_of_reaction_eV": 1.24}, "400 °C": {"log10_prefactor_per_s": 11.3, "log10_rate_once_there_per_s": -4.3, "log10_rate_at_1_bar_per_s": -6.9, "its_range_over_the_methods": [-8.5, -6.9], "free_energy_of_reaction_eV": 1.88}, "900 °C": {"log10_prefactor_per_s": 11.2, "log10_rate_once_there_per_s": 2.3, "log10_rate_at_1_bar_per_s": -1.8, "its_range_over_the_methods": [-2.8, -1.8], "free_energy_of_reaction_eV": 2.71}}}, "doubts": ["Some of these results are doubtful; see the notes after them."], "notes_on_the_results": {"doubts": ["The path's stretches weren't all joined by saddles' own descents, so it may have a further hump.", "The path's own end is only 0.15 eV under its top, so the way on to the products' lowest form may pass higher."]}}, {"cell": 3, "atoms_M_and_X": [10, 82], "chosen_for": "a low top", "outcome": "The path has one saddle. The barrier counts from another minimum of the molecule's, which lies 0.34 eV under the path's start.", "over_the_free_gas_and_the_bare_film_eV": {"before the top": {"r²SCAN+rVV10": -0.53, "r²SCAN": -0.34, "rev-vdW-DF2": -0.45, "PBE0-D3(BJ)": -0.44}, "top": {"r²SCAN+rVV10": 0.31, "r²SCAN": 0.48, "rev-vdW-DF2": 0.34, "PBE0-D3(BJ)": 0.4}, "products": {"r²SCAN+rVV10": -0.39, "r²SCAN": -0.22, "rev-vdW-DF2": -0.26, "PBE0-D3(BJ)": -0.33}}, "barrier_eV": {"r²SCAN+rVV10": 0.84, "r²SCAN": 0.82, "rev-vdW-DF2": 0.79, "PBE0-D3(BJ)": 0.84}, "r²SCAN+rVV10": {"zero-point_energies_to_add_eV": {"before the top": 0.07, "top": -0.01, "products": 0.09}, "top's_imaginary_wavenumber_with_the_rest_of_the_film_held_per_cm": 885, "bare_film": {"M's_neighbours_Å": "O 1.61, O 1.62, O 1.63, O 1.63", "X's_neighbours_Å": "Si 1.63, Si 1.63", "angles_at_X_from_M_degrees": [137], "distances_Å": {"M–X": 1.63}, "Bader_charges": {"M": 3.27, "X": -1.62}, "gap_at_Γ_eV": {"r²SCAN+rVV10": 4.81, "PBE0-D3(BJ)": 6.54}}, "before the top": {"distances_Å": {"M–X": 1.63, "M–Y": 5.46, "Y–H": 0.97, "X–H": 4.45}, "Bader_charges": {"M": 3.27, "X": -1.63, "Y": -1.26, "H": 0.64}, "Y's_neighbours_Å": "H 0.97, H 0.97", "gap_at_Γ_eV": {"r²SCAN+rVV10": 4.78, "PBE0-D3(BJ)": 6.52}}, "top": {"distances_Å": {"M–X": 1.93, "M–Y": 1.76, "Y–H": 1.15, "X–H": 1.28}, "Bader_charges": {"M": 3.27, "X": -1.54, "Y": -1.39, "H": 0.66}, "gap_at_Γ_eV": {"r²SCAN+rVV10": 4.87, "PBE0-D3(BJ)": 6.6}}, "products": {"distances_Å": {"M–X": 2.68, "M–Y": 1.61, "Y–H": 3.24, "X–H": 0.97}, "Bader_charges": {"M": 3.26, "X": -1.45, "Y": -1.46, "H": 0.65}, "Y's_neighbours_Å": "H 0.96, Si 1.61", "gap_at_Γ_eV": {"r²SCAN+rVV10": 4.89, "PBE0-D3(BJ)": 6.62}}, "atoms_about_M_at_the_top_Å": "Si(M) 0.00 0.00 0.00; O 0.71 -1.45 -0.18; O 0.46 1.18 -1.02; O -1.47 -0.34 -0.68; O(Y) -0.72 0.42 1.55; O(X) 1.42 0.52 1.20; H(H) 0.35 0.73 1.86; H -1.54 0.95 1.62; Si 0.39 -2.75 -1.09; Si 0.37 2.77 -1.09; Si 2.72 -0.26 1.75; O 3.56 -1.09 0.64; O 2.26 -1.28 2.93; O 3.74 0.82 2.38; O 0.68 -0.12 4.71", "rates": {"25 °C": {"log10_prefactor_per_s": 12.9, "log10_rate_once_there_per_s": -1.2, "log10_rate_at_1_bar_per_s": -1.2, "its_range_over_the_methods": [-2.7, -0.7], "free_energy_of_reaction_eV": 0.14}, "400 °C": {"log10_prefactor_per_s": 12.0, "log10_rate_once_there_per_s": 5.7, "log10_rate_at_1_bar_per_s": 2.9, "its_range_over_the_methods": [1.6, 2.9], "free_energy_of_reaction_eV": 0.72}, "900 °C": {"log10_prefactor_per_s": 11.7, "log10_rate_once_there_per_s": 8.1, "log10_rate_at_1_bar_per_s": 4.0, "its_range_over_the_methods": [3.3, 4.0], "free_energy_of_reaction_eV": 1.44}}}}, {"cell": 3, "atoms_M_and_X": [25, 67], "chosen_for": "being typical", "outcome": "The path has one saddle. The barrier counts from another minimum of the molecule's, which lies 0.02 eV under the path's start. The products' lowest form is 0.10 eV under the path's own end.", "over_the_free_gas_and_the_bare_film_eV": {"before the top": {"r²SCAN+rVV10": -0.44, "r²SCAN": -0.26, "rev-vdW-DF2": -0.35, "PBE0-D3(BJ)": -0.35}, "top": {"r²SCAN+rVV10": 1.24, "r²SCAN": 1.44, "rev-vdW-DF2": 1.24, "PBE0-D3(BJ)": 1.38}, "products": {"r²SCAN+rVV10": 0.53, "r²SCAN": 0.74, "rev-vdW-DF2": 0.64, "PBE0-D3(BJ)": 0.66}}, "barrier_eV": {"r²SCAN+rVV10": 1.68, "r²SCAN": 1.7, "rev-vdW-DF2": 1.59, "PBE0-D3(BJ)": 1.72}, "r²SCAN+rVV10": {"zero-point_energies_to_add_eV": {"before the top": 0.06, "top": 0.0, "products": 0.1}, "top's_imaginary_wavenumber_with_the_rest_of_the_film_held_per_cm": 742, "bare_film": {"M's_neighbours_Å": "O 1.59, O 1.62, O 1.62, O 1.62", "X's_neighbours_Å": "Si 1.61, Si 1.62", "angles_at_X_from_M_degrees": [127], "distances_Å": {"M–X": 1.62}, "Bader_charges": {"M": 3.26, "X": -1.63}, "gap_at_Γ_eV": {"r²SCAN+rVV10": 4.81, "PBE0-D3(BJ)": 6.54}}, "before the top": {"distances_Å": {"M–X": 1.62, "M–Y": 5.18, "Y–H": 0.97, "X–H": 3.59}, "Bader_charges": {"M": 3.25, "X": -1.63, "Y": -1.24, "H": 0.6}, "Y's_neighbours_Å": "H 0.97, H 0.97", "gap_at_Γ_eV": {"r²SCAN+rVV10": 4.83, "PBE0-D3(BJ)": 6.56}}, "top": {"distances_Å": {"M–X": 1.97, "M–Y": 1.77, "Y–H": 1.2, "X–H": 1.2}, "Bader_charges": {"M": 3.26, "X": -1.54, "Y": -1.41, "H": 0.65}, "gap_at_Γ_eV": {"r²SCAN+rVV10": 4.89, "PBE0-D3(BJ)": 6.61}}, "products": {"distances_Å": {"M–X": 2.82, "M–Y": 1.61, "Y–H": 3.2, "X–H": 0.98}, "Bader_charges": {"M": 3.25, "X": -1.5, "Y": -1.47, "H": 0.69}, "Y's_neighbours_Å": "H 0.97, Si 1.61", "gap_at_Γ_eV": {"r²SCAN+rVV10": 4.9, "PBE0-D3(BJ)": 6.63}}, "atoms_about_M_at_the_top_Å": "Si(M) 0.00 0.00 0.00; O -0.98 0.62 1.17; O 0.01 -1.64 -0.13; O 1.35 0.36 0.86; O(Y) 0.64 0.71 -1.49; O(X) -1.47 0.16 -1.30; H(H) -0.50 0.60 -1.86; H 1.13 1.55 -1.52; Si 2.89 -0.01 0.63; Si -0.28 -2.64 -1.36; Si -2.61 1.27 -1.03; O -1.80 2.69 -0.93; O -3.42 0.99 0.34; O -1.86 -2.53 -1.76; O 3.47 0.86 -0.63; O 2.25 2.95 -1.86; O -3.69 1.23 -2.20", "rates": {"25 °C": {"log10_prefactor_per_s": 12.4, "log10_rate_once_there_per_s": -15.9, "log10_rate_at_1_bar_per_s": -16.2, "its_range_over_the_methods": [-19.4, -15.9], "free_energy_of_reaction_eV": 1.08}, "400 °C": {"log10_prefactor_per_s": 11.5, "log10_rate_once_there_per_s": -1.1, "log10_rate_at_1_bar_per_s": -4.5, "its_range_over_the_methods": [-6.1, -4.5], "free_energy_of_reaction_eV": 1.69}, "900 °C": {"log10_prefactor_per_s": 11.1, "log10_rate_once_there_per_s": 3.9, "log10_rate_at_1_bar_per_s": -0.4, "its_range_over_the_methods": [-1.3, -0.4], "free_energy_of_reaction_eV": 2.45}}}}], "run_times": ["r²SCAN+rVV10 relaxation of the film alone, in VASP, 3 runs (110 atoms): 232 to 290 s each on 16 vCPUs (AMD EPYC, Intel Xeon).", "a search for the reaction's paths with the learned potential PET-MAD and D3(BJ), 3 runs (113 atoms): 4,244 to 4,991 s each on 8 vCPUs (AMD EPYC).", "r²SCAN+rVV10 search for the saddle and its two sides, in VASP, with the learned potential PET-MAD choosing the steps, 5 runs (113 atoms): 1,576 to 4,677 s each on 16 vCPUs (AMD EPYC, Intel Xeon).", "r²SCAN+rVV10 relaxation of the products, in VASP, with the learned potential PET-MAD choosing the steps, 5 runs (113 atoms): 195 to 344 s each on 16 vCPUs (AMD EPYC, Intel Xeon).", "single points in r²SCAN+rVV10, then rev-vdW-DF2, then r²SCAN, then PBE0-D3(BJ), in VASP, 19 runs (3 to 113 atoms): 158 to 1,754 s each on 16 vCPUs (AMD EPYC, Intel Xeon).", "r²SCAN+rVV10 vibrations of the reacting atoms, by finite differences, in VASP, 20 runs (110 to 113 atoms): 469 to 2,202 s each on 16 vCPUs (AMD EPYC, Intel Xeon).", "r²SCAN+rVV10 single points with no spin, opposed spins and as a triplet, in VASP, 10 runs (113 atoms): 389 to 827 s each on 16 vCPUs (AMD EPYC, Intel Xeon).", "r²SCAN+rVV10 relaxation of the film once the gas is taken out, in VASP, with the learned potential PET-MAD choosing the steps, 5 runs (110 atoms): 180 to 624 s each on 16 vCPUs (AMD EPYC, Intel Xeon).", "r²SCAN+rVV10 relaxation and vibrations of the free gas, in VASP (3 atoms): 507 s on 16 vCPUs (Intel Xeon)."]}